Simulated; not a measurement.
{"what": "Decomposition of AlH(CH3)I in the gas", "formula": "AlCH4I", "about": "The first step by which one uncharged molecule falls into two, in the gas, which competes with atomic layer deposition. Routes of several steps, chains of radicals, reactions between molecules and those on surfaces weren't searched, and any of them can be far faster. The molecule is a precursor, a co-reactant or a possible by-product of a cycle that deposits a conductor, and may never have been made. Formulas show which atoms are joined, and no multiple bonds.", "method": {"program": "The DFT code, in Gaussian basis sets, with all electrons and scalar relativity (X2C), but for the values that are marked as in plane waves.", "search": "The learned potential OrbMol-v2 searched each species' shapes, conformers and spins. It also ranked the breaking of every bond outside a ring, and the usual eliminations, in which an atom or group moves through a ring of up to six to another that then leaves. It sought the saddles of up to six with low products. DFT followed the loss of each ligand from a metal, and what the potential found likeliest of the rest. Retro-ene steps, those that break two bonds of a ring, and most within one alkyl group weren't searched.", "structures": "The lowest few forms of each low spin, and the saddles, were relaxed in PBE0-D3(BJ), which also gave the harmonic vibrations. That used x2c-TZVPPall on C and H, and the energies' basis on other atoms.", "energies": "Single points on those structures, each with a search for lower electronic states, in x2c-TZVPPall (quadruple zeta from K on) with added diffuse functions, and with no counterpoise correction. Open shells are unrestricted, and so is a singlet where that lowers it. Each species has the spin that is lowest in ωB97M-V, which is the main method, and a saddle has the molecule's. ωB97M(2) is a double hybrid, which can fail badly for a partly filled d shell.", "CCSD(T)": "On restricted Hartree–Fock orbitals, in x2c-TZVPPall, plus MP2's change on going to x2c-QZVPPall with added diffuse functions. Hf to Hg instead have cc-pwCVTZ-PP and cc-pwCVQZ-PP, with core potentials. The valence is correlated, with any shells just under it. It isn't extrapolated to a complete basis.", "plane_waves": "Four functionals that are used on metals' surfaces are shown for comparison, and enter no rate. They are PAW single points on the same structures and spins, with 10 Å or more between periodic images, and cutoffs centred on 510 or 570 eV. RPBE has no dispersion, and optB88-vdW is close kin to rev-vdW-DF2, so their agreement shows little.", "thermal_terms": "An ideal gas of rigid rotors with unscaled harmonic vibrations, in one conformer. The entropy of modes under about 100 cm⁻¹ is damped by Grimme's formula. All the methods share these terms, and the spin–orbit shift.", "charges_and_bond_orders": "Intrinsic charges come from the DFT code's own form of intrinsic atomic orbitals, and bond orders are Wiberg–Mayer indices in similar orbitals.", "rates": "A channel with a saddle has transition-state theory's rate, with no tunnelling. One without is a rough ceiling, as no path was calculated: the equilibrium constant, times the rate at which its products would rejoin at every collision of hard spheres 5 Å across. That ceiling and kT/h cap every channel. A barrier to rejoining, a change of spin or the need to line up can make the real rate lower by powers of ten. Each is then slowed to 100 Pa of N2 by Lindemann and Hinshelwood's formula, with strong collisions and harmonic states. They're forward rates alone, and an error of 10 kJ/mol changes one 8-fold at 300 °C. The shared entropies' error can be tenfold too, and isn't in the spread."}, "check_against_measurements": "A check on 9 measured activation energies (of β-hydride elimination from alkyls of B, Al and Ga, and of the decay of SiH4, Si2H6 and GeH4) missed its marks, as only 5 gave a saddle in PBE0. With ωB97M-V added for such saddles, 9 of the same cases give one, and ωB97M-V is off by a mean of 10 kJ/mol (6.3%), and most on Si2H6, whose saddle lies under its products. Its changes between like molecules are 83% off, and too few are clear for a verdict. On 36 measured main-group bond enthalpies (nearly all to H, halogens or alkyls, and none of them to Ga or In), ωB97M-V is off by a mean of 10 kJ/mol (3.1%), and passes the marks that were set beforehand. Against 5 measured rates of silanes' and aluminium alkyls' eliminations at high pressure, the rates were off by a mean factor of 18.1 in ωB97M-V, 19.8 in PBE0-D3(BJ) and 86.0 in r²SCAN-D4. As free-energy barriers, in ωB97M-V, 8 differences between them of over 0.2 eV (0.68 on average) were 29% off, and 100% had the right sign. So ωB97M-V missed our pass mark (tenfold, with differences under 50% off and 85% right in sign). No transition metal's rate was checked, nor the slowing at low pressure.", "searched": {"starts_of_the_molecule": 28, "channels_ranked_by_the_learned_potential": 9, "saddles_sought": 4, "saddles_that_it_found": 3}, "doubts": ["Some of these results are doubtful; see the notes after them."], "channels": [{"reaction": "AlH(CH3)I → Al(CH3) + HI", "how": "H and I join and leave the same Al", "products_less_the_molecule": {"enthalpy_at_298_K_kJ_per_mol": {"ωB97M-V": 253.8, "PBE0-D3(BJ)": 263.9, "r²SCAN-D4": 277.9, "ωB97M(2)": 258.2, "CCSD(T)": 256.0}, "agreement": "They agree on its sign, and span 24 kJ/mol, or 10% of ωB97M-V's.", "the_same_in_plane_waves": {"rev-vdW-DF2": 243.7, "r²SCAN+rVV10": 279.4, "optB88-vdW": 247.9, "RPBE": 235.7}, "spin–orbit_shift_within_those_kJ_per_mol (self-consistent two-component PBE0's)": -0.6, "PBE0-D3(BJ)_entropy_at_298_K_and_1_bar_J_per_mol_K": 112}, "saddle": {"notes": "It's the lowest of 24 tries with the learned potential, refined in PBE0-D3(BJ). It was followed downhill to both sides in PBE0-D3(BJ).", "over_the_molecule": {"enthalpy_at_298_K_kJ_per_mol": {"ωB97M-V": 259.2, "PBE0-D3(BJ)": 236.9, "r²SCAN-D4": 236.2, "ωB97M(2)": 263.2, "CCSD(T)": 253.1}, "agreement": "They agree on its sign, and span 27 kJ/mol, or 10% of ωB97M-V's.", "the_same_in_plane_waves": {"rev-vdW-DF2": 207.5, "r²SCAN+rVV10": 236.2, "optB88-vdW": 211.4, "RPBE": 209.6}, "spin–orbit_shift_within_those_kJ_per_mol (self-consistent two-component PBE0's)": -1.6, "PBE0-D3(BJ)_entropy_at_298_K_and_1_bar_J_per_mol_K": -9}, "in_PBE0-D3(BJ)": {"imaginary_wavenumber_cm⁻¹": 159, "breaking": [{"bond": "Al–H", "length_Å": 1.792, "PBE0_order": 0.53}, {"bond": "Al–I", "length_Å": 3.196, "PBE0_order": 0.61}], "forming": [{"bond": "I–H", "length_Å": 1.87, "PBE0_order": 0.44}], "atoms_Å": "Al 0.000 0.000 0.000; C 0.245 1.856 0.594; H -0.127 2.575 -0.141; H 1.306 2.060 0.770; H -0.281 2.025 1.539; H 0.465 -1.486 0.886; I 1.279 -1.408 2.568"}}, "forward_rate_at_300_°C": {"log10_per_s_in_100_Pa_of_N2": {"ωB97M-V": -11.1, "PBE0-D3(BJ)": -9.1, "r²SCAN-D4": -9.7, "ωB97M(2)": -11.4, "CCSD(T)": -10.5}, "in_ωB97M-V": {"at_high_pressure": {"log10_per_s": -11.1, "Arrhenius_energy_kJ_per_mol": 263, "log10_of_the_prefactor_per_s": 12.9}, "log10_of_the_share_of_10_Pa_of_this_reactant_that_this_step_alone_would_split_at_equilibrium": -6.6}}}, {"reaction": "AlH(CH3)I → AlHI + CH3", "how": "a ligand leaves the metal", "products_less_the_molecule": {"enthalpy_at_298_K_kJ_per_mol": {"ωB97M-V": 348.6, "PBE0-D3(BJ)": 326.4, "r²SCAN-D4": 312.8, "ωB97M(2)": 345.7, "CCSD(T)": 338.5}, "agreement": "They agree on its sign, and span 36 kJ/mol, or 10% of ωB97M-V's.", "the_same_in_plane_waves": {"rev-vdW-DF2": 321.1, "r²SCAN+rVV10": 313.3, "optB88-vdW": 317.9, "RPBE": 300.0}, "spin–orbit_shift_within_those_kJ_per_mol (self-consistent two-component PBE0's)": -0.5, "PBE0-D3(BJ)_entropy_at_298_K_and_1_bar_J_per_mol_K": 138}, "ceiling_on_the_forward_rate_at_300_°C": {"log10_per_s_in_100_Pa_of_N2": {"ωB97M-V": -14.7, "PBE0-D3(BJ)": -12.9, "r²SCAN-D4": -11.8, "ωB97M(2)": -14.5, "CCSD(T)": -13.9}, "in_ωB97M-V": {"at_high_pressure": {"log10_per_s": -14.4, "Arrhenius_energy_kJ_per_mol": 349, "log10_of_the_prefactor_per_s": 17.3}, "log10_of_the_share_of_10_Pa_of_this_reactant_that_this_step_alone_would_split_at_equilibrium": -10.2}}}, {"reaction": "AlH(CH3)I → Al(CH3)I + H", "how": "a ligand leaves the metal", "products_less_the_molecule": {"enthalpy_at_298_K_kJ_per_mol": {"ωB97M-V": 350.9, "PBE0-D3(BJ)": 324.6, "r²SCAN-D4": 328.3, "ωB97M(2)": 347.5, "CCSD(T)": 347.4}, "agreement": "They agree on its sign, and span 26 kJ/mol, or 7% of ωB97M-V's.", "the_same_in_plane_waves": {"rev-vdW-DF2": 333.3, "r²SCAN+rVV10": 327.9, "optB88-vdW": 333.8, "RPBE": 313.2}, "spin–orbit_shift_within_those_kJ_per_mol (self-consistent two-component PBE0's)": -0.4, "PBE0-D3(BJ)_entropy_at_298_K_and_1_bar_J_per_mol_K": 105}, "ceiling_on_the_forward_rate_at_300_°C": {"log10_per_s_in_100_Pa_of_N2": {"ωB97M-V": -15.9, "PBE0-D3(BJ)": -13.5, "r²SCAN-D4": -13.8, "ωB97M(2)": -15.6, "CCSD(T)": -15.5}, "in_ωB97M-V": {"at_high_pressure": {"log10_per_s": -15.8, "Arrhenius_energy_kJ_per_mol": 351, "log10_of_the_prefactor_per_s": 16.2}, "log10_of_the_share_of_10_Pa_of_this_reactant_that_this_step_alone_would_split_at_equilibrium": -11.2}}}, {"reaction": "AlH(CH3)I → AlH(CH3) + I", "how": "a ligand leaves the metal", "products_less_the_molecule": {"enthalpy_at_298_K_kJ_per_mol": {"ωB97M-V": 355.2, "PBE0-D3(BJ)": 349.7, "r²SCAN-D4": 348.1, "ωB97M(2)": 361.2, "CCSD(T)": 358.2}, "agreement": "They agree on its sign, and span 13 kJ/mol, or 4% of ωB97M-V's.", "the_same_in_plane_waves": {"rev-vdW-DF2": 340.4, "r²SCAN+rVV10": 348.8, "optB88-vdW": 338.8, "RPBE": 320.8}, "spin–orbit_shift_within_those_kJ_per_mol (self-consistent two-component PBE0's)": -32.1, "PBE0-D3(BJ)_entropy_at_298_K_and_1_bar_J_per_mol_K": 116}, "ceiling_on_the_forward_rate_at_300_°C": {"log10_per_s_in_100_Pa_of_N2": {"ωB97M-V": -16.4, "PBE0-D3(BJ)": -15.9, "r²SCAN-D4": -15.8, "ωB97M(2)": -17.0, "CCSD(T)": -16.7}, "in_ωB97M-V": {"at_high_pressure": {"log10_per_s": -16.4, "Arrhenius_energy_kJ_per_mol": 355, "log10_of_the_prefactor_per_s": 15.9}, "log10_of_the_share_of_10_Pa_of_this_reactant_that_this_step_alone_would_split_at_equilibrium": -11.1}}}, {"reaction": "AlH(CH3)I → AlI + CH4", "how": "an elimination", "products_less_the_molecule": {"enthalpy_at_298_K_kJ_per_mol": {"ωB97M-V": 52.8, "PBE0-D3(BJ)": 61.2, "r²SCAN-D4": 74.0, "ωB97M(2)": 53.2, "CCSD(T)": 57.2}, "agreement": "They agree on its sign, and span 21 kJ/mol, or 40% of ωB97M-V's.", "the_same_in_plane_waves": {"rev-vdW-DF2": 46.7, "r²SCAN+rVV10": 75.1, "optB88-vdW": 48.7, "RPBE": 37.3}, "spin–orbit_shift_within_those_kJ_per_mol (self-consistent two-component PBE0's)": -0.4, "PBE0-D3(BJ)_entropy_at_298_K_and_1_bar_J_per_mol_K": 99}, "saddle": "In 48 tries the learned potential found no saddle that joins these, which doesn't show that there is none. It has no rate."}], "these_channels_together": {"conditions": "10 Pa of the vapour in 100 Pa of N2. In ωB97M-V at 300 °C the fastest is AlH(CH3)I → Al(CH3) + HI, which has the rate of its saddle. It's for single molecules, with no oligomer counted.", "fastest_of_them_at_300_°C": "the same in every method", "log10_of_the_forward_rate_per_s": {"100 °C": {"ωB97M-V": -23.9, "PBE0-D3(BJ)": -21.2, "r²SCAN-D4": -23.2, "ωB97M(2)": -24.4, "CCSD(T)": -23.0}, "200 °C": {"ωB97M-V": -16.1, "PBE0-D3(BJ)": -13.7, "r²SCAN-D4": -15.0, "ωB97M(2)": -16.6, "CCSD(T)": -15.4}, "300 °C": {"ωB97M-V": -11.1, "PBE0-D3(BJ)": -9.1, "r²SCAN-D4": -9.7, "ωB97M(2)": -11.4, "CCSD(T)": -10.5}, "400 °C": {"ωB97M-V": -7.5, "PBE0-D3(BJ)": -5.8, "r²SCAN-D4": -6.1, "ωB97M(2)": -7.8, "CCSD(T)": -7.0}}, "spread_across_methods_in_powers_of_ten": {"100 °C": 3.2, "200 °C": 2.8, "300 °C": 2.3, "400 °C": 2.0}, "°C_at_which_the_forward_rate_reaches_0.01_per_s": {"ωB97M-V": 645, "PBE0-D3(BJ)": 575, "r²SCAN-D4": 585, "ωB97M(2)": 660, "CCSD(T)": 625}, "°C_at_which_AlH(CH3)I → Al(CH3) + HI_alone_would_split_1%_of_10_Pa_of_its_reactant_at_equilibrium": {"ωB97M-V": 675, "PBE0-D3(BJ)": 710, "r²SCAN-D4": 765, "ωB97M(2)": 690, "CCSD(T)": 680}}, "species": [{"species": "AlH(CH3)I", "spin_in_ωB97M-V": "singlet", "in_PBE0-D3(BJ)": {"ligands": [{"ligand": "CH3", "count": 1, "distances_Å": {"Al–C": [1.939]}, "summed_bond_order": 0.85, "intrinsic_charge_e": -0.36}, {"ligand": "H", "count": 1, "distances_Å": {"Al–H": [1.579]}, "summed_bond_order": 0.89, "intrinsic_charge_e": -0.23}, {"ligand": "I", "count": 1, "distances_Å": {"Al–I": [2.484]}, "summed_bond_order": 1.11, "intrinsic_charge_e": -0.23}], "centre's_charge_e": {"intrinsic": 0.81, "Bader": 2.22}, "dipole_moment_D": 1.8, "highest_filled_level_eV": -7.5, "orbital_gap_eV": 6.04, "zero_point_energy_kJ_per_mol": 112.6, "entropy_at_298_K_J_per_mol_K": 335, "atoms_Å": "Al 0.000 0.000 0.000; C -0.153 1.924 -0.192; H -0.659 2.210 -1.116; H 0.837 2.389 -0.186; H -0.704 2.349 0.650; H -0.470 -1.075 -1.056; I 1.021 -0.886 2.084"}}, {"species": "Al(CH3)I", "spin_in_ωB97M-V": "doublet", "in_PBE0-D3(BJ)": {"ligands": [{"ligand": "CH3", "count": 1, "distances_Å": {"Al–C": [1.963]}, "summed_bond_order": 0.88, "intrinsic_charge_e": -0.34}, {"ligand": "I", "count": 1, "distances_Å": {"Al–I": [2.511]}, "summed_bond_order": 1.15, "intrinsic_charge_e": -0.22}], "centre's_charge_e": {"intrinsic": 0.56, "Bader": 1.45}, "atoms_Å": "Al 0.000 0.000 0.000; C -0.707 -0.565 1.742; H 0.005 -0.428 2.556; H -0.984 -1.622 1.685; H -1.613 0.008 1.961; I -1.545 -0.248 -1.964"}}, {"species": "H", "spin_in_ωB97M-V": "doublet"}, {"species": "AlHI", "spin_in_ωB97M-V": "doublet", "in_PBE0-D3(BJ)": {"ligands": [{"ligand": "H", "count": 1, "distances_Å": {"Al–H": [1.602]}, "summed_bond_order": 0.91, "intrinsic_charge_e": -0.2}, {"ligand": "I", "count": 1, "distances_Å": {"Al–I": [2.496]}, "summed_bond_order": 1.2, "intrinsic_charge_e": -0.2}], "centre's_charge_e": {"intrinsic": 0.4, "Bader": 1.43}, "atoms_Å": "Al 0.000 0.000 0.000; H 0.360 0.779 1.353; I 0.754 -2.376 -0.129"}}, {"species": "CH3", "spin_in_ωB97M-V": "doublet", "in_PBE0-D3(BJ)": {"bond_lengths_Å": {"C–H": [1.08]}, "atoms_Å": "C 0.000 0.000 0.000; H 0.208 0.568 0.894; H -0.318 -1.029 0.076; H 0.110 0.460 -0.970"}}, {"species": "AlH(CH3)", "spin_in_ωB97M-V": "doublet", "in_PBE0-D3(BJ)": {"ligands": [{"ligand": "CH3", "count": 1, "distances_Å": {"Al–C": [1.964]}, "summed_bond_order": 0.89, "intrinsic_charge_e": -0.37}, {"ligand": "H", "count": 1, "distances_Å": {"Al–H": [1.608]}, "summed_bond_order": 0.92, "intrinsic_charge_e": -0.23}], "centre's_charge_e": {"intrinsic": 0.59, "Bader": 1.47}, "atoms_Å": "Al 0.000 0.000 0.000; C 0.299 -1.139 1.571; H 1.376 -1.280 1.717; H -0.171 -2.120 1.511; H -0.079 -0.630 2.465; H 0.662 1.466 0.005"}}, {"species": "I", "spin_in_ωB97M-V": "doublet"}, {"species": "Al(CH3)", "spin_in_ωB97M-V": "singlet", "in_PBE0-D3(BJ)": {"ligands": [{"ligand": "CH3", "count": 1, "distances_Å": {"Al–C": [1.987]}, "summed_bond_order": 0.87, "intrinsic_charge_e": -0.43}], "centre's_charge_e": {"intrinsic": 0.43, "Bader": 0.8}, "atoms_Å": "Al 0.000 0.000 0.000; C 0.230 0.130 -1.970; H 0.408 -0.853 -2.424; H -0.657 0.555 -2.455; H 1.081 0.768 -2.239"}}, {"species": "HI", "spin_in_ωB97M-V": "singlet", "in_PBE0-D3(BJ)": {"bond_lengths_Å": {"I–H": [1.61]}, "atoms_Å": "I 0.000 0.000 0.000; H -0.217 1.448 -0.671"}}, {"species": "AlI", "spin_in_ωB97M-V": "singlet", "in_PBE0-D3(BJ)": {"ligands": [{"ligand": "I", "count": 1, "distances_Å": {"Al–I": [2.556]}, "summed_bond_order": 1.24, "intrinsic_charge_e": -0.24}], "centre's_charge_e": {"intrinsic": 0.24, "Bader": 0.77}, "atoms_Å": "Al 0.000 0.000 0.000; I -1.262 1.997 -0.976"}}, {"species": "CH4", "spin_in_ωB97M-V": "singlet", "in_PBE0-D3(BJ)": {"bond_lengths_Å": {"C–H": [1.09]}, "atoms_Å": "C 0.000 0.000 0.000; H 0.445 -0.873 -0.475; H -1.022 0.125 -0.354; H -0.004 -0.137 1.080; H 0.582 0.885 -0.251"}}], "relaxed_again_in_plane_waves": {"method": "From the same search, relaxed in rev-vdW-DF2 with the spin held, and with vibrations by finite differences. Its entropy is harmonic, at 1 bar, with softer modes raised to 50 cm⁻¹.", "species": [{"species": "AlH(CH3)I", "in_rev-vdW-DF2": {"spin": "singlet", "entropy_at_298_K_J_per_mol_K": 332, "wavenumbers_cm⁻¹_(imaginary_as_negative)": "-14 136 320 358 559 638 654 731 1187 1398 1401 1896 2936 3005 3027"}}]}, "notes_on_the_results": {"doubts": ["The total lacks AlH(CH3)I → AlI + CH4, which has no rate but may be faster."]}, "run_times": ["search over shapes, conformers and spins, with the learned potential OrbMol-v2, 9 runs (2 to 7 atoms): 10 to 35 s each on 4 vCPUs (AMD EPYC, Intel Xeon).", "rev-vdW-DF2 relaxations and vibrations in plane waves, in the DFT code (7 atoms): 479 s on 8 vCPUs (AMD EPYC).", "single points in four functionals in plane waves, in the DFT code, 13 runs (1 to 7 atoms): 49 to 297 s each on 8 vCPUs (AMD EPYC).", "PBE0-D3(BJ) relaxations and vibrations, in the DFT code, 11 runs (1 to 7 atoms): 3 to 174 s each on 4 vCPUs (AMD EPYC).", "single points in four functionals, with PBE0's charges and bond orders, in the DFT code, 12 runs (1 to 7 atoms): 4 to 82 s each on 4 vCPUs (AMD EPYC).", "survey of the ways to fall apart, with the learned potential OrbMol-v2 (7 atoms): 35 s on 4 vCPUs (Intel Xeon).", "PBE0 single points without and with spin–orbit coupling, in the DFT code, 12 runs (1 to 7 atoms): 3 to 34 s each on 4 vCPUs (AMD EPYC).", "CCSD(T) in a triple-zeta basis, and MP2 in a quadruple-zeta one, in the DFT code, 3 runs (6 to 7 atoms): 13 to 44 s each on 8 vCPUs (AMD EPYC).", "CCSD(T) in a triple-zeta basis, and MP2 in a quadruple-zeta one, in the DFT code, 9 runs (1 to 6 atoms): 2 to 15 s each on 4 vCPUs (AMD EPYC).", "search for a saddle point, with the learned potential OrbMol-v2, 4 runs (7 atoms): 56 to 120 s each on 4 vCPUs (AMD EPYC, Intel Xeon).", "PBE0-D3(BJ) saddle search and vibrations, in the DFT code (7 atoms): 113 s on 4 vCPUs (AMD EPYC)."]}